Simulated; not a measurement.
{"formula": "SrGa2Al4", "space_group": "Cmmm", "property": "electric field gradients and quadrupole couplings", "method": {"name": "r²SCAN", "program": "dft", "known_error": "In our tests on 74 crystals, 83 quadrupole couplings of various elements lay typically 10% from the measured ones, and within 25% four times in five, though small ones can be far off."}, "notes": ["The gradients are for atoms at rest. Vzz is the tensor's principal value of largest size. A coupling is the size of eQVzz/h, for the isotope's tabulated quadrupole moment Q (Stone, IAEA, INDC(NDS)-0833, 2021). A site's number counts its element's sites in the structure's order."], "caution": "Some of these results are doubtful; see the notes after them.", "values": {"sites": {"Sr": {"Vzz_1e21_V_per_m2": 1.25, "asymmetry": 0.71, "isotope": "87Sr", "quadrupole_coupling_size_MHz": 9.24, "highest_NQR_line_MHz": 1.48}, "Ga": {"Vzz_1e21_V_per_m2": 2.36, "asymmetry": 0.58, "isotope": "69Ga", "quadrupole_coupling_size_MHz": 9.77, "highest_NQR_line_MHz": 5.15}, "Al1": {"Vzz_1e21_V_per_m2": 1.07, "asymmetry": 0.82, "Vzz_axis": "along a", "isotope": "27Al", "quadrupole_coupling_size_MHz": 3.81, "highest_NQR_line_MHz": 1.04}, "Al2": {"Vzz_1e21_V_per_m2": 1.28, "asymmetry": 0.42, "Vzz_axis": "along c", "isotope": "27Al", "quadrupole_coupling_size_MHz": 4.55, "highest_NQR_line_MHz": 1.32}}}, "structure": {"cell": {"a": 4.308, "b": 15.074, "c": 4.257}, "sites": [["Sr", "2a", 0, 0, 0], ["Ga", "4j", 0, 0.4128, 0.5], ["Al", "4i", 0, 0.3082, 0], ["Al", "4j", 0, 0.1872, 0.5]], "relaxed_in": "r²SCAN", "starting_structure": "a calculated one from the Alexandria database"}, "ground_state": {"method": "r²SCAN", "program": "dft", "energy_above_hull_meV_per_atom": 69, "magnetic_order": "none"}, "notes_on_the_results": {"notes": ["By Löwdin's projections, Al1's p orbital along the axis of Vzz holds 0.65 electrons, and the two across it 0.70 each on average; Al2's p orbital along the axis of Vzz holds 0.62 electrons, and the two across it 0.67 each on average. These counts move charge from anions to cations, so they compare only between sites with like neighbours, and to about 0.03 electron. In our tests an imbalance of under 0.2 electron followed the gradient poorly.", "At Sr and Ga, a coarser mesh of k-points may change the gradient by up to a quarter, or by 0.04 × 10²¹ V/m² where it is small.", "Where the asymmetry is near 1, Vzz's sign and axis say little."]}, "run_times": {"this_property": ["r²SCAN single point with electric field gradients, 2 runs (7 atoms): 8 s (1,350 k-points) and 13 s (2,940 k-points) on 16 vCPUs (AMD EPYC).", "r²SCAN single point (7 atoms, 672 k-points): 18 s on 4 vCPUs (AMD EPYC).", "Together these used 6.8 vCPU-minutes."]}}